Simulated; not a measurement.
{"material": "amorphous SiO₂/largely crystalline HfO₂ with an oxide layer of 50% Pm and 50% Zr, at 3.6×10¹⁴ cations/cm²", "family": "thinner and thicker dipole layers between amorphous silica and largely crystalline hafnia", "design": {"dopant": "Pm", "codopant": "Zr", "share": 50, "cations": 4}, "added_cations_1e14_per_cm2": {"Pm": 1.81, "Zr": 1.81}, "method": "Learned potentials made this structure. NEP89 quenched the two films, and PET-MAD relaxed them, and then, with every mass set to 25 u, melted the middle of the stack at 5000 K, held it at 3200 K for 4.5 ps, cooled it to 1400 K in 9 ps and then to 100 K, and relaxed it. r²SCAN in our DFT code at 500 eV (PAW, Γ point, dipole correction) then relaxed it for up to 12 steps, towards 0.12 eV/Å. Atoms tagged 0 stayed where the potentials put them, and those tagged 2 moved as one body. The undoped stacks' and crystalline oxides' values were calculated beforehand in our DFT code, with the same PAW files. A threshold shift is the vacuum step of a blank, which is the same stack with a layer of HfO₂, less this stack's. The learned potential is poor for open 4f shells, so it melted La in place of Pm, and only the DFT relaxation tells the two apart. There Pm is trivalent, with its 4f electrons held in the core, so their levels are left out of the gap. The blank's layer has as many cations as this one. What HSE06 adds to the blank is taken from a blank with eight. No cell was tested for whether bonds still join the silica to the hafnia.", "check_against_measurements": "At this dose the method failed its check. With La, Al and Y, mean shifts from the blank were 0.165 V off, where predicting no shift gives 0.166, though the three came out in the measured order. From the stack with no layer, which wasn't the check's zero, they were 0.05 V off. The measured values were interpolated or scaled from other doses, and the other elements and quantities are unchecked at this one. No measured shift was compared for Pm. No measured shift was compared for Zr.", "limits": "There is no silicon channel, gate metal or fixed charge, and the layer was put at the interface by hand. The potentials have no explicit long-range electrostatics. PET-MAD's energies favour large dipoles more than r²SCAN's do, so it probably exaggerates differences between layers. The slab's free faces can set its gap. The melt's height is fixed by an assumed volume for each oxide, which the added thickness mostly repeats.", "note": "This is one small glass. Its step scatters from glass to glass by 0.6 to 1.2 V, depending on the layer, so only the mean of many is a prediction. A state's shares are as our DFT code divides it among the atoms, and another division would give other shares.", "caution": "Some of these results are doubtful; see the notes after them.", "zero_of_the_shifts": "The blank only adds HfO₂ to HfO₂, which should shift nothing, yet its vacuum step lies 0.21 ± 0.05 V from that of the stack with no layer, for an unknown cause. So the zero of these shifts is unsure by about that much, and those from the blank were mostly more negative than the measured ones.", "threshold_shift_of_all_cells_V": {"mean": -0.258, "standard_error": 0.069, "cells": 127, "mean_from_the_stack_with_no_layer": -0.045}, "r2SCAN": {"vacuum_step_hafnia_less_silica_eV": -1.557, "slab_gap_eV": 4.4, "highest_filled_state_shares": {"O": 0.95, "Si": 0.0, "Hf": 0.05, "Pm": 0.0, "Zr": 0.0}, "lowest_empty_state_shares": {"O": 0.38, "Si": 0.0, "Hf": 0.29, "Pm": 0.01, "Zr": 0.32}, "threshold_shift_V": 0.182, "largest_force_left_eV_per_angstrom": 0.108, "dopants": {"Pm": {"effective_coordination_number": 5.56, "oxygen_bond_angstrom": 2.359, "share_of_its_oxygens_on_Si": 0.08, "share_of_its_oxygens_on_Hf": 0.92}, "Zr": {"effective_coordination_number": 5.43, "oxygen_bond_angstrom": 2.122, "share_of_its_oxygens_on_Si": 0.36, "share_of_its_oxygens_on_Hf": 0.73}}, "Si_O_Si_bridges": 44, "oxygens_on_one_Si": 8, "O_O_bonds": 0}, "structure_from_the_learned_potentials": {"cell_angstrom": [10.5, 10.5, 28.0], "elements": "O O O O Si O O Si O O O Si O O Si O O Si O O O O O O O O O O Si O Si O Si O O Si O Si O O O O Si O Si O O Si O O Si Si Si O O Si O O O O O Si Si O Si Si O Si Si Si O O O O O O O O O O Hf Hf Hf Hf Hf O Hf O O Hf Hf O O O O O O O O Hf O O O Hf Hf O Hf O O Hf Hf O Hf O O Hf O O O O O O Hf O O Hf Hf Hf O O Hf Hf Hf O Hf O O O O O O O O O O Pm O O Zr Pm O Zr O O O", "tags": "01000010101100001000110010110110011101110110101010101000111111100011011021212121222121112212122222112212122111122221211112211211211122221111122111111111111", "positions_angstrom": [[1.927, 1.31, 7.72], [6.806, 7.258, 12.186], [3.949, 4.829, 5.948], [0.362, 1.265, 5.599], [1.901, 1.433, 6.087], [4.692, 8.739, 5.464], [3.774, 6.594, 11.929], [2.369, 4.428, 6.078], [0.33, 1.421, 12.326], [0.579, 6.617, 7.522], [0.847, 5.965, 12.057], [5.492, 4.153, 14.188], [9.398, 4.539, 7.299], [5.057, 4.369, 8.149], [8.849, 8.543, 6.144], [2.846, 0.21, 5.572], [2.314, 8.208, 10.422], [0.757, 1.27, 8.836], [10.086, 7.746, 5.423], [2.122, 8.178, 5.943], [0.861, 9.389, 12.215], [8.779, 5.97, 11.609], [7.41, 8.107, 5.511], [7.438, 3.297, 8.525], [5.341, 2.91, 10.245], [5.612, 6.641, 6.758], [4.772, 7.922, 9.652], [9.995, 3.789, 11.822], [5.364, 5.053, 6.718], [1.458, 2.528, 17.011], [4.518, 2.865, 11.64], [6.166, 9.104, 7.582], [8.04, 3.655, 7.048], [4.139, 1.301, 11.817], [10.485, 5.203, 9.624], [8.768, 8.464, 9.29], [9.86, 1.13, 8.031], [10.141, 2.329, 11.204], [8.674, 1.716, 10.855], [0.577, 2.481, 9.876], [2.357, 2.89, 5.525], [8.162, 9.894, 9.768], [7.358, 6.425, 10.928], [6.804, 4.389, 6.237], [10.382, 10.476, 12.942], [1.598, 4.3, 7.534], [4.35, 9.211, 11.852], [5.981, 8.136, 6.275], [6.544, 0.31, 11.71], [1.528, 5.65, 5.324], [5.014, 0.064, 11.26], [9.491, 1.085, 6.444], [6.136, 3.946, 9.31], [8.904, 10.156, 5.992], [3.611, 9.394, 7.77], [0.962, 7.053, 6.005], [5.56, 3.356, 12.807], [10.186, 8.248, 10.059], [7.689, 7.344, 9.674], [1.02, 10.45, 9.751], [6.568, 5.154, 10.315], [8.045, 0.244, 11.148], [3.811, 7.914, 11.001], [8.875, 8.168, 7.718], [4.966, 9.235, 8.661], [0.256, 5.11, 8.037], [3.193, 3.753, 11.772], [10.177, 5.27, 11.209], [3.306, 9.262, 6.171], [0.98, 9.074, 10.617], [5.064, 0.014, 9.632], [8.444, 2.309, 6.224], [2.598, 6.599, 22.614], [2.723, 0.495, 18.956], [2.593, 1.35, 22.617], [8.895, 10.089, 12.356], [6.095, 9.04, 22.673], [9.664, 5.8, 19.046], [4.342, 1.39, 20.663], [2.348, 6.807, 14.291], [9.596, 5.228, 21.143], [4.346, 2.643, 22.247], [0.847, 7.892, 22.245], [2.503, 5.271, 12.845], [7.844, 7.892, 22.244], [2.397, 7.891, 18.581], [0.38, 6.403, 15.028], [9.586, 0.059, 19.007], [7.845, 1.392, 20.662], [0.846, 2.642, 22.246], [0.73, 1.252, 18.379], [2.596, 9.04, 22.676], [4.862, 8.4, 18.263], [0.847, 4.114, 20.857], [0.842, 1.391, 20.661], [2.596, 3.791, 22.674], [9.594, 6.596, 22.615], [7.843, 6.642, 20.66], [5.346, 6.089, 16.77], [2.422, 4.1, 16.26], [6.094, 6.599, 22.615], [9.596, 3.788, 22.668], [3.999, 8.626, 15.864], [2.598, 10.478, 21.148], [6.067, 9.197, 16.841], [6.095, 1.35, 22.617], [6.095, 5.228, 21.144], [6.329, 3.394, 15.341], [2.953, 6.06, 16.725], [7.838, 6.361, 18.503], [4.592, 1.571, 18.523], [7.845, 9.365, 20.857], [6.096, 10.479, 21.147], [9.596, 9.036, 22.668], [6.096, 3.79, 22.672], [7.88, 1.144, 18.518], [4.343, 6.64, 20.658], [6.611, 8.159, 15.142], [7.675, 8.093, 17.649], [0.566, 5.016, 16.778], [6.009, 5.477, 19.029], [4.345, 4.113, 20.857], [4.345, 7.89, 22.245], [7.503, 0.176, 16.781], [2.564, 5.278, 19.06], [7.846, 2.643, 22.245], [2.95, 9.454, 17.459], [6.042, 4.172, 17.169], [4.346, 9.363, 20.858], [4.108, 3.306, 17.397], [0.988, 6.381, 18.347], [4.156, 6.56, 18.476], [9.597, 10.478, 21.145], [0.849, 9.364, 20.858], [2.596, 5.228, 21.145], [7.845, 4.115, 20.856], [6.091, 0.183, 19.062], [7.94, 4.854, 17.177], [6.416, 2.62, 18.399], [0.336, 7.501, 16.735], [9.074, 5.415, 14.652], [9.596, 1.346, 22.618], [0.844, 6.639, 20.66], [1.318, 4.407, 14.497], [10.338, 0.166, 14.517], [9.535, 3.454, 15.811], [9.553, 7.857, 14.378], [3.902, 4.46, 14.619], [4.257, 6.818, 15.14], [9.533, 9.407, 16.201], [5.978, 5.708, 14.158], [7.743, 6.957, 13.957], [1.117, 10.231, 17.129], [4.518, 0.296, 17.018], [9.434, 2.27, 17.8]]}, "structure_after_r2SCAN": {"cell_angstrom": [10.5, 10.5, 28.0], "elements": "O O O O Si O O Si O O O Si O O Si O O Si O O O O O O O O O O Si O Si O Si O O Si O Si O O O O Si O Si O O Si O O Si Si Si O O Si O O O O O Si Si O Si Si O Si Si Si O O O O O O O O O O Hf Hf Hf Hf Hf O Hf O O Hf Hf O O O O O O O O Hf O O O Hf Hf O Hf O O Hf Hf O Hf O O Hf O O O O O O Hf O O Hf Hf Hf O O Hf Hf Hf O Hf O O O O O O O O O O Pm O O Zr Pm O Zr O O O", "tags": "01000010101100001000110010110110011101110110101010101000111111100011011021212121222121112212122222112212122111122221211112211211211122221111122111111111111", "positions_angstrom": [[1.927, 1.31, 7.72], [6.882, 7.324, 12.08], [3.949, 4.829, 5.948], [0.362, 1.265, 5.599], [1.901, 1.433, 6.087], [4.692, 8.739, 5.464], [3.866, 6.467, 11.763], [2.369, 4.428, 6.078], [0.362, 1.404, 12.299], [0.579, 6.617, 7.522], [0.893, 5.866, 12.059], [5.731, 4.065, 13.978], [9.398, 4.539, 7.299], [5.057, 4.369, 8.149], [8.849, 8.543, 6.144], [2.846, 0.21, 5.572], [2.351, 8.173, 10.376], [0.757, 1.27, 8.836], [10.086, 7.746, 5.423], [2.122, 8.178, 5.943], [0.949, 9.373, 12.182], [8.798, 5.943, 11.642], [7.41, 8.107, 5.511], [7.438, 3.297, 8.525], [5.343, 2.78, 10.133], [5.612, 6.641, 6.758], [4.804, 7.882, 9.589], [9.926, 3.735, 11.796], [5.364, 5.053, 6.718], [1.754, 2.51, 16.798], [4.577, 2.73, 11.552], [6.166, 9.104, 7.582], [8.04, 3.655, 7.048], [4.186, 1.189, 11.841], [10.485, 5.185, 9.629], [8.801, 8.375, 9.297], [9.86, 1.13, 8.031], [10.121, 2.276, 11.186], [8.678, 1.611, 10.848], [0.568, 2.476, 9.873], [2.357, 2.89, 5.525], [8.139, 9.755, 9.83], [7.368, 6.365, 10.893], [6.804, 4.389, 6.237], [10.469, 10.448, 12.928], [1.598, 4.3, 7.534], [4.381, 9.086, 11.853], [5.981, 8.136, 6.275], [6.583, 0.182, 11.783], [1.528, 5.65, 5.324], [5.06, -0.052, 11.306], [9.491, 1.085, 6.444], [6.127, 3.904, 9.297], [8.904, 10.156, 5.992], [3.611, 9.394, 7.77], [0.962, 7.053, 6.005], [5.699, 3.219, 12.632], [10.227, 8.2, 10.062], [7.796, 7.152, 9.582], [1.018, 10.431, 9.731], [6.549, 5.071, 10.366], [8.074, 0.137, 11.189], [3.848, 7.838, 10.927], [8.875, 8.168, 7.718], [4.966, 9.235, 8.661], [0.256, 5.11, 8.037], [3.257, 3.621, 11.679], [10.192, 5.214, 11.217], [3.306, 9.262, 6.171], [1.022, 9.049, 10.586], [5.092, -0.035, 9.676], [8.444, 2.309, 6.224], [2.958, 6.526, 22.364], [3.072, 0.441, 18.703], [2.954, 1.277, 22.366], [8.978, 10.021, 12.378], [6.456, 8.966, 22.422], [10.019, 5.722, 18.813], [4.703, 1.316, 20.412], [2.589, 6.722, 14.135], [9.957, 5.155, 20.892], [4.706, 2.569, 21.996], [1.207, 7.818, 21.994], [2.624, 5.166, 12.719], [8.205, 7.819, 21.994], [2.782, 7.854, 18.391], [0.625, 6.406, 14.863], [9.936, -0.032, 18.75], [8.205, 1.319, 20.411], [1.206, 2.568, 21.995], [1.07, 1.188, 18.134], [2.957, 8.966, 22.426], [5.225, 8.326, 17.992], [1.208, 4.04, 20.606], [1.202, 1.317, 20.41], [2.957, 3.718, 22.424], [9.955, 6.523, 22.364], [8.204, 6.568, 20.409], [5.657, 5.976, 16.514], [2.766, 4.078, 16.102], [6.454, 6.525, 22.364], [9.956, 3.714, 22.417], [4.233, 8.548, 15.624], [2.959, 10.405, 20.897], [6.402, 9.132, 16.583], [6.456, 1.276, 22.366], [6.456, 5.155, 20.893], [6.558, 3.291, 15.118], [3.283, 6.034, 16.524], [8.205, 6.278, 18.246], [4.942, 1.492, 18.273], [8.206, 9.292, 20.606], [6.456, 10.405, 20.896], [9.957, 8.963, 22.417], [6.457, 3.717, 22.421], [8.224, 1.074, 18.263], [4.704, 6.566, 20.407], [6.751, 8.02, 14.914], [8.048, 7.988, 17.342], [0.913, 5.008, 16.617], [6.379, 5.415, 18.777], [4.706, 4.039, 20.607], [4.706, 7.817, 21.994], [7.879, 0.053, 16.557], [2.912, 5.207, 18.811], [8.207, 2.569, 21.995], [3.279, 9.39, 17.214], [6.392, 4.092, 16.931], [4.706, 9.29, 20.607], [4.442, 3.248, 17.199], [1.351, 6.367, 18.161], [4.52, 6.495, 18.23], [9.958, 10.404, 20.894], [1.21, 9.291, 20.608], [2.957, 5.154, 20.894], [8.206, 4.041, 20.605], [6.442, 0.107, 18.818], [8.296, 4.743, 16.951], [6.768, 2.536, 18.146], [0.662, 7.484, 16.579], [9.367, 5.385, 14.485], [9.957, 1.272, 22.367], [1.205, 6.566, 20.41], [1.534, 4.311, 14.372], [10.478, 0.166, 14.493], [9.995, 3.48, 15.669], [9.755, 7.859, 14.316], [4.152, 4.43, 14.422], [4.566, 6.763, 14.89], [9.877, 9.332, 16.145], [6.274, 5.59, 13.904], [8.003, 6.898, 13.767], [1.445, 10.177, 16.892], [4.876, 0.222, 16.77], [9.767, 2.168, 17.53]]}, "notes_on_the_results": {"known_limit": "Where our DFT code holds a lanthanide's 4f shell in the core, it uses pslibrary's PAW files with an added f projector. That projector was set by agreement with VASP, so a repeat in VASP isn't wholly independent. "}, "run_times": ["melt and quench of 2 cells with the learned potential PET-MAD, 64 runs (155 atoms): 2,363 to 4,359 s each on 4 vCPUs (AMD EPYC, Intel Xeon).", "r²SCAN relaxation in our DFT code, 127 runs (155 atoms): 109 to 729 s each on 16 vCPUs (AMD EPYC, Intel Xeon).", "HSE06 single point in our DFT code, 4 runs (155 atoms): 402 to 594 s each on 16 vCPUs (AMD EPYC)."]}